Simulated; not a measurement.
{"formula": "C8H8Cu3I3N6S", "space_group": "P-1", "property": "effective masses", "method": {"name": "r²SCAN+rVV10 without spin–orbit coupling or phonons, as the bare bands' conductivity masses, averaged over each edge's carriers at 300 K", "program": "The DFT code and BoltzTraP2 26.3.1"}, "notes": ["A carrier's mass is the harmonic mean over directions.", "The distance to the next band is the least at one k-point, among the states within 0.1 eV of the edge.", "Spin–orbit coupling on its heavy atoms can change the masses markedly.", "Values are capped at 50 mₑ. A heavier mass is only rough, and the interpolation's noise can make it far too light.", "Coordinates of k are in the reciprocal axes of the conventional cell.", "The remaining notes are on the crystal's structure and ground state.", "r²SCAN binds monovalent Cu in halides too weakly against divalent Cu and the metal, by 0.3 to 0.5 eV for each Cu atom in our tests against measurement. So it makes the real CuCl, CuBr and CuI unstable, and halides with less Cu too stable.", "r²SCAN+rVV10 puts Cu's and Ag's filled d levels too high, so such a compound's gap is typically 0.6 to 1.1 eV too narrow, and can close."], "caution": "Some of these results are doubtful; see the notes after them.", "values": {"electron_mass_mₑ": 4.2, "electron_masses_by_direction_mₑ": {"at 15° from [1−10]": 2.1, "at 8° from [10−1]": 6.3, "at 24° from [111]": 12}, "electron_mass_within_layers_mₑ": 3.5, "electron_density_of_states_mass_mₑ": 5.4, "effective_density_of_conduction_states_at_300_K_per_cm3": 3.2e+20, "conduction_bottom_at": "near k = (0.33, −0.29, 0.33)", "distance_to_the_next_conduction_band_eV": 0.0, "hole_mass_mₑ": 7.7, "hole_masses_by_direction_mₑ": {"along a": 2.6, "at 15° from c": "over 50", "at 12° from the normal to the ac plane": "over 50"}, "hole_mass_within_layers_mₑ": 5.2, "hole_density_of_states_mass_mₑ": 7.8, "effective_density_of_valence_states_at_300_K_per_cm3": 5.5e+20, "valence_top_at": "Γ", "distance_to_the_next_valence_band_eV": 0.1}, "structure": {"cell": {"a": 7.045, "b": 10.716, "c": 12.272, "alpha": 113.8, "beta": 99.42, "gamma": 102.15}, "sites": [["Cu", "2i", 0.0947, 0.307, 0.06], ["Cu", "2i", 0.2617, 0.734, 0.0654], ["Cu", "2i", 0.3207, 0.4835, 0.9298], ["C", "2i", 0.1324, 0.2077, 0.5029], ["C", "2i", 0.1723, 0.6849, 0.4538], ["C", "2i", 0.2863, 0.1008, 0.1078], ["C", "2i", 0.3241, 0.8295, 0.4952], ["C", "2i", 0.3246, 0.3147, 0.2805], ["C", "2i", 0.388, 0.0609, 0.191], ["C", "2i", 0.447, 0.0286, 0.7133], ["C", "2i", 0.4601, 0.1623, 0.3148], ["N", "2i", 0.2098, 0.1332, 0.5273], ["N", "2i", 0.2272, 0.0204, 0.9856], ["N", "2i", 0.251, 0.2294, 0.1573], ["N", "2i", 0.4333, 0.8965, 0.6258], ["N", "2i", 0.4446, 0.94, 0.1751], ["N", "2i", 0.4322, 0.291, 0.3647], ["H", "2i", 0.0967, 0.6372, 0.3551], ["H", "2i", 0.1709, 0.0605, 0.93], ["H", "2i", 0.2455, 0.6124, 0.4723], ["H", "2i", 0.2519, 0.9038, 0.4798], ["H", "2i", 0.256, 0.9258, 0.9475], ["H", "2i", 0.2909, 0.4155, 0.3131], ["H", "2i", 0.3775, 0.0985, 0.6898], ["H", "2i", 0.4331, 0.813, 0.4408], ["S", "2i", 0.0207, 0.312, 0.4628], ["I", "2i", 0.0482, 0.2227, 0.8272], ["I", "2i", 0.1962, 0.6391, 0.8298], ["I", "2i", 0.3829, 0.5788, 0.1678]], "relaxed_in": "r²SCAN+rVV10", "starting_structure": "a measured one from the Crystallography Open Database"}, "ground_state": {"method": "r²SCAN+rVV10", "program": "dft", "energy_above_hull_meV_per_atom": 205, "magnetic_order": "none"}, "notes_on_the_results": {"notes": ["Holes, whose edge lies at Γ: 2.58 mₑ along a, 600 at 15° from c and 1900 at 12° from the normal to the ac plane, with a harmonic mean of 7.71. Within the layers the mass runs from 2.58 mₑ along a to 1000 at 12° from b, with a harmonic mean of 5.15, or 4.91 with the heavier counted as 50. Their density-of-states mass, with all bands and valleys, is 7.84 mₑ. At the edge's own wavevector, the next band lies 0.19 eV lower. Among the states within 0.1 eV of the edge, that vertical distance falls to about 0.10 eV."], "on_the_method": {"known_error": "We have no test on bands as narrow as its electrons' and holes', whose masses depend strongly on the functional, and whose real carriers often hop as small polarons."}}, "run_times": {"this_property": ["r²SCAN+rVV10 single point with band energies, 6 runs (58 atoms, 12 k-points): from 16 s (bands at 1 k-point) to 4.3 min (bands at 289 k-points) on 16 vCPUs (Intel Xeon), summing to 13 min.", "BoltzTraP2, band interpolation and Boltzmann transport (58 atoms, 11 bands, 391 irreducible k-points): 5 s on 4 vCPUs (AMD EPYC).", "Together these used 3.5 vCPU-hours."]}}